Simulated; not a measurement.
{"formula": "MgAl2GeO6", "space_group": "C2/c", "property": "spin–orbit splittings at the band edges", "method": {"name": "r²SCAN with spin–orbit coupling", "program": "dft", "known_error": "In our tests on 11 semiconductors with no atom heavier than tellurium, r²SCAN's split-off energies were typically 5% under the measured ones (in Carrier and Wei, arXiv:cond-mat/0403409), while its gaps are usually too narrow, and its spin splittings have had only one test against measurement (Sakano et al., arXiv:1205.3005)."}, "notes": ["The bands, and so the gap, were made self-consistent with spin–orbit coupling, with no atom moved.", "The crystal has an inversion, which with time reversal keeps every level twofold, so no band's spins are split.", "The remaining notes are on the crystal's structure and ground state.", "The gap in r²SCAN is typically 20 to 30% too narrow, by our tests."], "structure": {"cell": {"a": 8.76, "b": 10.169, "c": 5.536, "beta": 115.11}, "sites": [["Mg", "4e", 0, 0.1004, 0.25], ["Al", "8f", 0.1333, 0.4214, 0.1778], ["Ge", "4e", 0, 0.8134, 0.25], ["O", "8f", 0.1064, 0.2509, 0.0707], ["O", "8f", 0.1165, 0.4382, 0.4812], ["O", "8f", 0.1288, 0.0755, 0.6719]], "relaxed_in": "r²SCAN", "starting_structure": "a calculated one from the Alexandria database"}, "values": {"r²SCAN_gap_without_the_coupling_eV": 3.55, "r²SCAN_gap_with_the_coupling_eV": 3.55, "valence_top_at": "Γ", "conduction_bottom_at": "Γ", "valence_spin_splitting_meV": 0, "valence_spin_splitting_coefficient_α_eV_Å": 0, "conduction_spin_splitting_meV": 0, "conduction_spin_splitting_coefficient_α_eV_Å": 0}, "ground_state": {"method": "r²SCAN", "program": "dft", "energy_above_hull_meV_per_atom": 116, "magnetic_order": "none"}, "notes_on_the_results": {"notes": ["Without the coupling, neither edge is a threefold level that lies clear of the other bands, so no split-off energy is given."]}, "run_times": {"this_property": ["r²SCAN+SOC single point with band energies (20 atoms, 36 k-points, with a search for the band edges over many further k-points): 12 s on 16 vCPUs (AMD EPYC)."]}}